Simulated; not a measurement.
{"formula": "AuIrSe2", "space_group": "R-3m", "property": "band gap under pressure", "method": {"name": "r²SCAN, from cells of slightly less and more volume with the shape and atoms relaxed, at 0 K", "program": "dft", "known_error": "In our tests of r²SCAN on nine mostly stiff crystals without moments, the gap's dE/d ln V was on average 1.0 eV from the measured one and its dE/dP 7 meV per GPa, though a soft crystal's error per GPa can be many times that."}, "notes": ["The slopes leave out spin–orbit coupling, which can change them."], "caution": "Some of these results are doubtful; see the notes after them.", "structure": {"cell": {"a": 3.751, "c": 21.899}, "sites": [["Au", "3a", 0, 0, 0], ["Ir", "3b", 0, 0, 0.5], ["Se", "6c", 0, 0, 0.1107]], "relaxed_in": "r²SCAN", "starting_structure": "a calculated one from the Alexandria database"}, "values": {"gap_slope_with_pressure_meV_per_GPa": 4.2, "gap_slope_with_log_volume_eV": -0.42, "least_direct_gap_slope_with_log_volume_eV": 0.12, "hydrostatic_bulk_modulus_GPa": 99.6}, "ground_state": {"method": "r²SCAN", "program": "dft", "energy_above_hull_meV_per_atom": 36, "band_gap_eV": 0.86, "band_gap_with_spin_orbit_eV": 0.8, "magnetic_order": "none"}, "notes_on_the_results": {"notes": ["With 2% less and more volume (steps of 0.02 in ln V), and the shape and atoms relaxed, the pressure changes by +2.08 and −1.91 GPa, which is a bulk modulus of 99.6 GPa. Each 1% of volume changes a by 0.45% and c by 0.10%.", "The r²SCAN gap changes by +8 meV when squeezed and by −9 meV when stretched, so dE/d ln V is −0.42 eV and dE/dP is 4.2 meV per GPa.", "The least direct gap changes by −3 meV when squeezed and by +2 meV when stretched, so its dE/d ln V is 0.12 eV and its dE/dP is −1.2 meV per GPa.", "A slope of under 1 eV in the volume is within the method's error, so even its sign is unsure.", "The remaining notes are on the crystal's structure and ground state.", "At its size, the gap in r²SCAN is typically 20 to 40% too narrow, by our tests, and can be under half the real one."]}, "run_times": {"this_property": ["r²SCAN relaxation in a fixed cell, 5 runs (4 atoms, 400 k-points): from 6 s (1 step) to 12 s (3 steps) on 4 vCPUs (AMD EPYC), summing to 42 s.", "r²SCAN single point with band energies, 3 runs (4 atoms): from 6 s (338 k-points, bands at 40 k-points) to 6 s (256 k-points, bands at 51 k-points) on 4 vCPUs (AMD EPYC), summing to 18 s.", "Together these used 4.0 vCPU-minutes."]}}